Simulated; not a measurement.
{"subject": "Segregation of Ti in place of Si to the coincidence interface of tetragonal WSi2(110) with Ta-terminated WC-type TaN(0001)", "series": ["Guests in place of Si at the coincidence interface of tetragonal WSi2(110) with Ta-terminated WC-type TaN(0001), in which the guest changes", "Ti in place of Si at the interfaces of WSi2 (C11b), in which the other material or the faces that meet changes"], "method": "Plane-wave PAW r²SCAN, at a cutoff of 510 eV, with no spin–orbit coupling, zero-point energy or entropy. The periodic cell has 135 sites and one guest for every 0.71 nm² of the interface, 9.0 Å from its images. Its size is fixed, and its second interface, whose atoms are held, is 13.7 Å away across the WSi2. The learned potential PET-MAD proposed forms at the interface from 80 starts. r²SCAN relaxed 7 of those forms, mostly the likeliest to be lowest. The perfect crystal, in a cell of 81 sites, was searched likewise. Throughout, the perfect crystal included, the guest replaces one Si atom. It may prefer another sort of site, which isn't compared here. A guest beside a vacancy wasn't tried, and a large one may lie lower there. Nor was it tried on the sites of the TaN or inside that, where it may lie lower. Relaxations ran to 0.015 eV/Å, looser than the program's default, on 6 k-points with a Gaussian smearing of 0.25 eV. Each energy is a single point on 34 k-points, at a smearing of 0.15 eV, with a search for lower electronic states, extrapolated to no smearing. In those the program solves a few k-points and interpolates to the rest, which isn't its default, and the search's trials take a coarser mesh. The other cells' meshes are about as dense. The other methods are such single points on r²SCAN's lowest structures, scaled to their own volume of WSi2: PBEsol (480 eV, lengths × 0.9988) and RPBE (480 eV, lengths × 1.011). Neighbours are an element's atoms up to 1.25 times as far as its nearest. A segregation energy is a form's energy less that of the guest's lowest form in the perfect crystal, so a negative one means that the interface binds it. The perfect crystal's lowest form was also relaxed in r²SCAN in a cell of 432 sites. That changes its lowest energy by -0.03 eV in r²SCAN, -0.02 eV in PBEsol and -0.02 eV in RPBE, and the segregation energies count from there. Whether the guest would dissolve or precipitate isn't tested.", "known_errors": "In our tests on 6 cases at interfaces, twice the area moved the lowest segregation energy by 0.04 eV on average (8% of the mean size, and at most 0.11 eV), and the change in the work of separation by 0.07 eV on average (8% of the mean size, and at most 0.18 eV). Harder searches on other potentials found a form over 0.05 eV lower, in the bulk or at the interface, in none of 20 random cases, and on the faces in 4 of 20. None of those tests had a compound wire or SiO2. In MoSi2 and WSi2 a defect's energy can converge slowly with the cell's size. So a weak binding's sign may differ at a lower coverage. ", "lab_check": "Too few measurements could be compared to pass or fail our segregation energies at interfaces. Against the only one, a loosely measured enthalpy at Al's interface with Al₂O₃, r²SCAN bound the guest too weakly, by 57% of the measured size.", "clean_interface": {"method": "r²SCAN", "surface_cells_of_wire_and_partner": [4, 9], "angle_between_their_shortest_lattice_vectors_deg": 0.2, "wire_strain_percent": 0, "partner_principal_strains_percent": [3.1, 2.3], "wire_thickness_A": 13.7, "partner_thickness_A": 11.0, "wire_atoms_in_a_full_layer": 12, "wire_atoms_added_at_the_interface": 0, "wires_outer_layers": [{"atoms": 12, "spacing_from_the_partners_first_layer_A": 2.37}], "pairs_across_the_interface": {"Si-N": {"shortest_A": 3.71}, "Si-Ta": {"shortest_A": 2.53, "within_3.37_A": {"pairs_per_nm2": 26.8, "mean_A": 2.85}}, "W-N": {"shortest_A": 3.86}, "W-Ta": {"shortest_A": 2.58, "within_3.98_A": {"pairs_per_nm2": 24.0, "mean_A": 3.27}}}, "work_of_separation_J_m2": 4.76, "work_of_parting_one_layer_within_the_wire_J_m2": 4.04, "found_by": "learned potentials' searches over translations and the number of the wire's formula units, with the lowest forms relaxed in r²SCAN. The orientation and termination were chosen, and the interface was kept sharp."}, "in_the_perfect_crystal": [{"form": "in place of Si", "r²SCAN": {"site_without_the_guest": {"neighbours": "9 Si at a mean 2.88 Å and 5 W at a mean 2.61 Å", "Voronoi_volume_A3": 13.4}, "guest_to_neighbours_A": {"Si": [2.6, 2.65, 2.65, 2.65, 2.65, 3.18, 3.18, 3.18, 3.18], "W": [2.63, 2.66, 2.66, 2.66, 2.67]}, "guest_Voronoi_volume_A3": 13.9, "largest_move_of_the_host_A": 0.05, "guest_Bader_charge_e": 1.33, "guest_Hirshfeld_moment_muB": 0.0}, "PBEsol": {"guest_Hirshfeld_moment_muB": 0.0}, "RPBE": {"guest_Hirshfeld_moment_muB": 0.0}}], "at_the_interface": [{"form": "in place of Si, 1.1 Å from the plane", "such_places_per_nm2": 1.41, "r²SCAN": {"site_without_the_guest": {"neighbours": "4 Si at a mean 2.63 Å, 4 W at a mean 2.64 Å and 2 Ta at a mean 2.75 Å", "Voronoi_volume_A3": 14.3}, "guest_to_neighbours_A": {"Si": [2.51, 2.61, 2.65, 2.74], "W": [2.67, 2.68, 2.71, 2.74], "Ta": [2.7, 2.94, 3.3]}, "guest_Voronoi_volume_A3": 14.8, "largest_move_of_the_host_A": 0.12, "guest_Bader_charge_e": 1.21, "guest_Hirshfeld_moment_muB": 0.0, "segregation_energy_eV": -1.24}, "PBEsol": {"guest_Hirshfeld_moment_muB": 0.0}, "RPBE": {"guest_Hirshfeld_moment_muB": 0.0}}, {"form": "in place of Si, 1.0 Å from the plane", "such_places_per_nm2": 1.41, "r²SCAN": {"site_without_the_guest": {"neighbours": "4 Si at a mean 2.63 Å, 4 W at a mean 2.70 Å and 3 Ta at a mean 2.85 Å", "Voronoi_volume_A3": 14.4}, "guest_to_neighbours_A": {"Si": [2.53, 2.55, 2.67, 2.74], "W": [2.66, 2.71, 2.73, 2.8], "Ta": [2.79, 2.81, 3.16]}, "guest_Voronoi_volume_A3": 14.8, "largest_move_of_the_host_A": 0.09, "guest_Bader_charge_e": 1.22, "guest_Hirshfeld_moment_muB": 0.0, "segregation_energy_eV": -1.19}}, {"form": "in place of Si, 1.1 Å from the plane (the roomiest site)", "such_places_per_nm2": 1.41, "r²SCAN": {"site_without_the_guest": {"neighbours": "4 Si at a mean 2.64 Å, 4 W at a mean 2.67 Å and 2 Ta at a mean 2.77 Å", "Voronoi_volume_A3": 14.6}, "guest_to_neighbours_A": {"Si": [2.56, 2.64, 2.65, 2.69, 3.19], "W": [2.64, 2.67, 2.7, 2.79], "Ta": [2.74, 2.96, 3.31]}, "guest_Voronoi_volume_A3": 14.9, "largest_move_of_the_host_A": 0.08, "guest_Bader_charge_e": 1.25, "guest_Hirshfeld_moment_muB": 0.0, "segregation_energy_eV": -1.08}}, {"form": "in place of Si, 1.1 Å from the plane", "such_places_per_nm2": 1.41, "r²SCAN": {"site_without_the_guest": {"neighbours": "4 W at a mean 2.62 Å, 4 Si at a mean 2.64 Å and 2 Ta at a mean 2.77 Å", "Voronoi_volume_A3": 14.3}, "guest_to_neighbours_A": {"Si": [2.57, 2.63, 2.67, 2.7, 3.07], "W": [2.63, 2.63, 2.75, 2.76], "Ta": [2.72, 2.94]}, "guest_Voronoi_volume_A3": 14.9, "largest_move_of_the_host_A": 0.23, "guest_Bader_charge_e": 1.21, "guest_Hirshfeld_moment_muB": 0.0, "segregation_energy_eV": -1.07}}, {"form": "in place of Si, 1.1 Å from the plane", "such_places_per_nm2": 1.41, "r²SCAN": {"site_without_the_guest": {"neighbours": "4 Si at a mean 2.67 Å, 4 W at a mean 2.60 Å and 3 Ta at a mean 2.86 Å", "Voronoi_volume_A3": 14.0}, "guest_off_that_site_A": 0.42, "guest_to_neighbours_A": {"Si": [2.52, 2.63, 2.66, 2.73], "W": [2.68, 2.68, 2.69, 2.73], "Ta": [2.71, 2.92]}, "guest_Voronoi_volume_A3": 14.8, "largest_move_of_the_host_A": 0.54, "guest_Bader_charge_e": 1.2, "guest_Hirshfeld_moment_muB": 0.0, "segregation_energy_eV": -0.79}}, {"form": "in place of Si, 1.1 Å from the plane", "such_places_per_nm2": 1.41, "r²SCAN": {"site_without_the_guest": {"neighbours": "4 W at a mean 2.61 Å, 4 Si at a mean 2.69 Å and 3 Ta at a mean 2.91 Å", "Voronoi_volume_A3": 14.4}, "guest_to_neighbours_A": {"Si": [2.61, 2.64, 2.64, 2.72, 3.12], "W": [2.62, 2.62, 2.7, 2.76], "Ta": [2.75, 2.97, 3.4]}, "guest_Voronoi_volume_A3": 14.9, "largest_move_of_the_host_A": 0.21, "guest_Bader_charge_e": 1.24, "guest_Hirshfeld_moment_muB": 0.0, "segregation_energy_eV": -0.72}}, {"form": "in place of Si, 3.5 Å from the plane (the tightest site)", "such_places_per_nm2": 1.41, "r²SCAN": {"site_without_the_guest": {"neighbours": "5 Si at a mean 2.58 Å and 5 W at a mean 2.60 Å", "Voronoi_volume_A3": 13.1}, "guest_to_neighbours_A": {"Si": [2.54, 2.58, 2.59, 2.64, 2.66, 3.06, 3.1], "W": [2.6, 2.64, 2.64, 2.7, 2.71]}, "guest_Voronoi_volume_A3": 13.6, "largest_move_of_the_host_A": 0.08, "guest_Bader_charge_e": 1.31, "guest_Hirshfeld_moment_muB": 0.0, "segregation_energy_eV": 0.03}}], "lowest_form": {"segregation_energy_eV": {"r²SCAN": -1.24, "PBEsol": -1.21, "RPBE": -1.16}, "agreement": "The methods agree on the sign. In r²SCAN, PBEsol and RPBE the interface binds the guest. They span 0.08 eV, or 6% of the largest."}, "cohesion": {"method": "The cell is parted between its two materials by 13 Å of vacuum, with a dipole correction, and relaxed. The change in the work of separation is the guest's energy on the faces less that in its lowest form at the interface (Rice and Wang's measure), so a positive one strengthens it and a negative one embrittles it. This is ideal brittle parting, with no plasticity, and it matters only as far as the guest gathers there. r²SCAN relaxed 3 of the potential's forms on the faces. The two materials stay joined at the cell's second interface.", "lab_check": "This sort missed its lab check, of the sign of a guest's effect on adhesion. With the guest in the lowest form that counted on either face, r²SCAN (in some cases r²SCAN+rVV10) had the right sign in 12 of 13 cases where it lowers a measured adhesion, and in 6 of 11 where it raises one (3 of 11 before we found values on oxides' faces unsound, and stopped counting them). With the guest kept on the wire's face those were 9 of 13 and 9 of 11. Most of the measurements are loose, and a bare face can be far more reactive than a real one.", "doubts": ["Some of these results are doubtful; see the notes after them."], "with_the_guest_on_the_face_of_the_wire": {"form": "in place of Si, 0.2 Å beyond the outermost plane of the face of WSi2", "r²SCAN": {"site_without_the_guest": {"neighbours": "4 Si at a mean 2.62 Å and 4 W at a mean 2.62 Å"}, "guest_to_neighbours_A": {"Si": [2.57, 2.64, 2.64, 2.74], "W": [2.65, 2.7, 2.7, 2.82]}, "largest_move_of_the_host_A": 0.12, "guest_Bader_charge_e": 1.27, "guest_Hirshfeld_moment_muB": 0.0, "change_in_work_function_eV": 0.15, "segregation_energy_eV": -1.76}, "PBEsol": {"guest_Hirshfeld_moment_muB": 0.0}, "RPBE": {"guest_Hirshfeld_moment_muB": 0.0}, "change_in_work_of_separation_eV_per_guest": {"r²SCAN": -0.52, "PBEsol": -0.5, "RPBE": -0.54}, "at_this_coverage": {"r²SCAN": {"J_m2": -0.12, "percent_of_the_clean_work": -2.5}}, "agreement": "The methods agree on the sign. In r²SCAN, PBEsol and RPBE it lowers the work of separation of the interface. They span 0.04 eV, or 7% of the largest."}, "with_the_guest_on_the_face_of_the_other_material": {"form": "2.0 Å beyond the outermost plane of the face of TaN, with one Si site left empty on the other face", "r²SCAN": {"site_without_the_guest": {"neighbours": "4 Si at a mean 2.62 Å and 4 W at a mean 2.62 Å"}, "guest_to_neighbours_A": {"Ta": [2.71, 2.71, 2.72]}, "largest_move_of_the_host_A": 0.08, "guest_Bader_charge_e": 0.44, "guest_Hirshfeld_moment_muB": 1.69, "change_in_work_function_eV": -1.32, "segregation_energy_eV": -0.11}, "PBEsol": {"guest_Hirshfeld_moment_muB": 1.54}, "RPBE": {"guest_Hirshfeld_moment_muB": 1.58}, "change_in_work_of_separation_eV_per_guest": {"r²SCAN": 1.13, "PBEsol": 1.76, "RPBE": 1.21}, "at_this_coverage": {"r²SCAN": {"J_m2": 0.26, "percent_of_the_clean_work": 5.4}}, "agreement": "The methods agree on the sign. In r²SCAN, PBEsol and RPBE it raises the work of this parting, which isn't the easiest. They span 0.63 eV, or 36% of the largest."}, "notes_on_the_results": {"doubts": ["In r²SCAN, on the faces, the cell without the guest is magnetic, which may be an artefact.", "The clean WSi2 parts more easily within itself, so this isn't where the joint would break, and its own atoms may also gain by staying on the other face."]}}, "structure": {"about": "The lowest form at the interface, relaxed in r²SCAN, in Å, from the guest outwards. The interface is normal to z.", "cell": [[9.029, 0.0, 0.0], [4.46, 7.851, 0.0], [-0.123, 0.212, 24.719]], "atoms": "Ti 0.00 0.00 0.00; Si -2.18 -1.22 0.17; Si 0.17 2.61 -0.01; Si 2.29 -1.30 -0.35; W 0.04 -2.67 -0.14; W 2.34 1.30 -0.16; Ta 0.85 1.06 2.33; W -2.27 1.46 -0.15; W -1.07 -0.65 -2.44; Si 1.20 0.67 -2.37; Ta -0.65 -1.64 2.35; Si -1.06 1.96 -2.34; Ta -2.15 0.84 2.36; Si 1.18 -1.95 -2.42; Ta 2.33 -1.54 2.18; N 0.84 -0.73 3.74; Si -3.32 0.67 -2.36; Si -1.02 -3.25 -2.45; N -0.70 1.87 3.73; W 1.17 3.28 -2.43; W 3.49 -0.65 -2.41; Ta -0.80 3.63 2.24; Si -4.43 -0.06 -0.02; Si -2.16 -3.87 -0.36; N -2.18 -0.80 3.80; Si 2.32 -3.82 -0.03; Si -3.29 -1.94 -2.38; Ta 3.88 1.06 2.26; Si 3.45 1.97 -2.40; Si 0.07 0.01 -4.65; Ta -3.73 -1.61 2.35; N 2.34 1.88 3.70; Ta 2.31 3.65 2.16; N -0.64 -3.37 3.71; W -4.40 -2.63 -0.13; Si 4.50 2.66 -0.06; Si -2.16 -1.29 -4.66; Ta 0.82 1.00 5.15; W -2.18 1.32 -4.67; W 0.10 -2.60 -4.69; Si 0.06 2.63 -4.68; W 2.33 1.32 -4.67; Si 2.36 -1.29 -4.67; N 3.83 -0.73 3.73; Ta -0.67 -1.63 5.16; N 2.36 -3.35 3.71; Ta -2.19 0.99 5.17; Ta 2.34 -1.61 5.12; N -3.68 -3.36 3.69; Ta -0.71 3.61 5.13; Si -4.44 0.01 -4.68; Si -2.16 -3.92 -4.68; Ta 3.83 1.00 5.14; Ta -3.68 -1.63 5.17; Ta 2.30 3.61 5.10; N 0.83 -0.74 6.58; N 5.35 1.87 3.74; Si -5.54 -3.26 -2.38; Ta 5.40 3.59 2.26; N -0.69 1.87 6.59; W -4.42 -2.60 -4.67; N -2.19 -0.75 6.59; W 5.69 3.30 -2.42; W -1.03 -0.65 -6.93; Si 4.59 2.63 -4.66; Si 1.23 0.68 -6.93; N 2.31 1.87 6.56; Si -1.07 1.97 -6.94; Si 1.22 -1.96 -6.95; N -0.67 -3.37 6.55; N 3.83 -0.75 6.58; Si -3.29 0.68 -6.94; N 2.35 -3.36 6.56; Si -1.00 -3.26 -6.95; W 1.20 3.28 -6.95; W 3.48 -0.64 -6.94; Si -3.30 -1.96 -6.92; Si 3.46 1.97 -6.93; Ta 0.81 1.00 8.02; Ta -0.68 -1.61 7.99; Ta 5.32 3.61 5.12; N -3.68 -3.37 6.57; Ta -2.20 0.99 8.02; Ta 2.33 -1.62 8.00; N 5.32 1.87 6.57; Ta -0.72 3.62 8.01; Ta 3.82 1.00 8.00; Ta -3.69 -1.62 8.03; Si -6.67 -3.92 -4.66; Ta 2.29 3.62 7.97; Si 0.07 0.00 -9.15; Si -5.53 -3.26 -6.92; N 0.84 -0.75 9.42; Si -2.13 -1.29 -9.15; W -2.17 1.31 -9.20; W 5.71 3.28 -6.94; W 0.12 -2.61 -9.22; Si 0.08 2.63 -9.22; W 2.36 1.33 -9.20; Si 2.36 -1.30 -9.22; N -0.69 1.88 9.43; N -2.19 -0.74 9.45; N 2.31 1.85 9.40; N -0.72 -3.34 9.34; N 3.82 -0.75 9.45; Ta 5.30 3.62 7.97; Si -2.12 -3.91 -9.23; N 2.33 -3.38 9.40; Si 4.60 0.02 -9.22; W -4.41 -2.61 -9.19; Si 4.61 2.63 -9.25; N -3.69 -3.38 9.44; Ta -0.65 -1.60 10.82; N 5.32 1.88 9.41; Ta 0.86 1.00 10.95; Ta -2.17 1.07 10.88; Ta 2.34 -1.68 10.87; Si 1.20 0.64 -11.25; Ta -0.77 3.53 10.90; W -1.06 -0.66 -11.43; Ta 3.86 0.96 10.86; Ta 2.28 3.58 10.80; Ta -3.68 -1.66 10.96; Si -0.98 1.89 -11.55; Si 1.15 -1.93 -11.57; Si -3.23 -1.97 -11.26; W 3.45 -0.62 -11.45; W 1.20 3.31 -11.46; Si -3.31 0.61 -11.53; Si -6.64 -3.92 -9.22; Si -0.95 -3.29 -11.70; Si 3.44 2.03 -11.60; Ta 5.18 3.68 10.76; Si -5.48 -3.18 -11.55; W 5.84 3.22 -11.44"}, "run_times": ["relaxations with the learned potential PET-MAD, which propose the guest's sites, 3 runs (81 to 135 atoms): 40 to 274 s each on 16 vCPUs (AMD EPYC, Intel Xeon).", "r²SCAN relaxation, 13 runs (81 to 135 atoms): 48 to 1,419 s each on 8 vCPUs (AMD EPYC, Intel Xeon).", "r²SCAN single point, with a search for lower electronic states, in the DFT code, 4 runs (81 atoms): 205 to 464 s each on 8 vCPUs (AMD EPYC).", "PBEsol stresses of the perfect crystal, for its lattice, in the DFT code (3 atoms): 22 s on 16 vCPUs (AMD EPYC).", "PBEsol single point, with a search for lower electronic states, in the DFT code, 4 runs (81 atoms): 87 to 263 s each on 8 vCPUs (AMD EPYC, Intel Xeon).", "RPBE stresses of the perfect crystal, for its lattice, in the DFT code (3 atoms): 25 s on 16 vCPUs (AMD EPYC).", "RPBE single point, with a search for lower electronic states, in the DFT code, 4 runs (81 atoms): 119 to 252 s each on 8 vCPUs (AMD EPYC, AMD EPYC 9755, Intel Xeon).", "r²SCAN single point, with a search for lower electronic states, in the DFT code, 8 runs (135 atoms): 638 to 1,732 s each on 16 vCPUs (AMD EPYC, Intel Xeon, Intel Xeon 6975P-C).", "PBEsol single point, with a search for lower electronic states, in the DFT code, 5 runs (135 to 432 atoms): 21 to 63 s each on one H100.", "PBEsol single point, with a search for lower electronic states, in the DFT code, 2 runs (135 atoms): 25 to 65 s each on one H200.", "RPBE single point, with a search for lower electronic states, in the DFT code, 5 runs (135 to 432 atoms): 22 to 87 s each on one H100.", "RPBE single point, with a search for lower electronic states, in the DFT code, 2 runs (135 atoms): 36 to 62 s each on one H200.", "r²SCAN relaxation, in which at least one calculation stopped for want of memory, 5 runs: 719 to 1,177 s each on 8 vCPUs (AMD EPYC, AMD EPYC 9755, Intel Xeon, Intel Xeon 6975P-C).", "r²SCAN relaxation (135 atoms): 15 s on one H200.", "r²SCAN relaxation, 6 runs (135 to 432 atoms): 16 to 37 s each on one H100.", "r²SCAN single point, with a search for lower electronic states, in the DFT code (135 atoms): 140 s on one H200.", "r²SCAN single point, with a search for lower electronic states, in the DFT code, 5 runs (135 to 432 atoms): 45 to 201 s each on one H100."]}